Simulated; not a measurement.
{"formula": "Ba2YbAg5S6", "space_group": "C2/m", "property": "magnetic ground state among collinear orders", "method": {"name": "r²SCAN", "program": "dft", "known_error": "On compounds of Ce, Yb and the actinides in our tests, it told rightly whether a magnet has a net moment or is an antiferromagnet in 29 of 41, and gave moments to 30 of 43 that have no magnetic order. Its competing phases and elements may have used any of our builds. Put on one zero, their energies agreed within 0.13 meV per atom in nine of ten, but about one magnetic run in fifty ended in another state."}, "notes": ["The moments are spins alone, and a site's is that within a sphere whose radius is about 0.4 of its atom's shortest bond.", "The values with spin–orbit coupling rest on a further run, with no atom moved and the spins started along c. All the others leave it out.", "r²SCAN binds trivalent Yb too weakly, by about 0.6 eV for each Yb atom beyond its usual error, and divalent YbCl₂ by 0.4, in our tests against measurement. It also puts Yb's filled 4f levels too high, which narrows the gap of a compound of divalent Yb or closes it.", "r²SCAN can give a metal moments that are too large, or that the real one lacks, and can choose the wrong order."], "caution": "Some of these results are doubtful; see the notes after them.", "structure": {"cell": {"a": 13.972, "b": 4.166, "c": 11.172, "beta": 94.76}, "sites": [["Ag", "2a", 0, 0, 0], ["Ag", "4i", 0.0187, 0, 0.2529], ["Ag", "4i", 0.355, 0, 0.0422], ["Ba", "4i", 0.2538, 0, 0.6999], ["Yb", "2d", 0, 0.5, 0.5], ["S", "4i", 0.1247, 0, 0.4524], ["S", "4i", 0.1585, 0, 0.1003], ["S", "4i", 0.4133, 0, 0.2657]], "relaxed_in": "r²SCAN", "starting_structure": "a guess, made by putting other elements into another crystal's structure, and relaxing or resizing it with learned potentials"}, "values": {"magnetic_order": "ferromagnetic", "kind_of_order_is_decided_in_this_method": false, "net_moment_μB_per_formula_unit": 0.81, "magnetisation_T": 0.029, "site_moments_μB": {"Yb": 0.61}, "spin_polarisation_at_fermi_level_percent": -58, "with_spin_orbit": {"sizes_of_spin_moments_μB": {"Yb": 0.52}, "net_spin_moment_μB_per_formula_unit": 0.65}, "without_it_on_the_same_k_points": {"sizes_of_spin_moments_μB": {"Yb": 0.61}, "net_spin_moment_μB_per_formula_unit": 0.83}, "list_of_orders": [{"order": "parallel spins", "energy_meV_per_magnetic_atom": 0}, {"order": "spins opposed in none of the Yb–Yb pairs at 4.17 Å, none at 7.29 Å and all at 11.17 Å", "energy_meV_per_magnetic_atom": 0.1}, {"order": "spins opposed in none of the Yb–Yb pairs at 4.17 Å, all at 7.29 Å and none at 11.17 Å", "energy_meV_per_magnetic_atom": 0.5}, {"order": "spins opposed in none of the Yb–Yb pairs at 4.17 Å, all at 7.29 Å and all at 11.17 Å", "energy_meV_per_magnetic_atom": 0.7}, {"order": "spins opposed in all of the Yb–Yb pairs at 4.17 Å, half at 7.29 Å and none at 11.17 Å", "energy_meV_per_magnetic_atom": 3.7}]}, "ground_state": {"method": "r²SCAN", "program": "dft", "energy_above_hull_meV_per_atom": 0}, "notes_on_the_results": {"notes": ["By their coarse meshes of k-points, the list's energies can be several meV off.", "The polarisation is averaged over about 0.1 eV, and is negative since it favours the minority spin.", "The magnetic order is undecided, since the lowest states are too close to rank with confidence. One of them has opposed spins and no net moment, and the values are for another.", "This is the lowest state found from seven collinear starts. The list's distances and energies, per Yb, are from rougher runs with fewer k-points, on the structure relaxed from parallel spins. With the full k-points, and relaxed only where that promised a gain, the best other state lies 0.2 meV per Yb higher. The list leaves out further states, from +3.8 up.", "The ground state's Fermi level lies about 0.2 eV below a gap of about 1.8 eV, with 1 hole between them for every 14 atoms. It isn't a half-metal: the majority spin has a gap of 1.81 eV, but the Fermi level lies 0.19 eV below it.", "With an open 4f shell on Yb, the crystal may really have a gap: in our tests r²SCAN left none in NaYbS₂, to which HSE06 gave 2.2 eV."]}}